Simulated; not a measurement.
{"formula": "Sr2Fe3O3Se2", "space_group": "Pbam", "property": "electric field gradients and quadrupole couplings", "method": {"name": "r²SCAN", "program": "dft", "known_error": "In our tests on 74 crystals, none a known magnet or with a U, 83 quadrupole couplings lay typically 10% from the measured ones, but small ones can be far off, and in four salts with nearly degenerate d orbitals Fe's Mössbauer splittings were mostly 1.6 to 3 times too large."}, "notes": ["The gradients are for atoms at rest. Vzz is the tensor's principal value of largest size. A coupling is the size of eQVzz/h, for the isotope's tabulated quadrupole moment Q (Stone, IAEA, INDC(NDS)-0833, 2021). A site's number counts its element's sites in the structure's order.", "The remaining notes are on the crystal's structure and ground state.", "r²SCAN can choose the wrong magnetic order, or give one to a crystal that really has none.", "r²SCAN puts the magnetic metals Cr, Fe and Co too low in energy beside many of their compounds, so this crystal's energy above the hull may be too high."], "caution": "Some of these results are doubtful; see the notes after them.", "values": {"sites": {"Sr": {"Vzz_1e21_V_per_m2": -3.13, "asymmetry": 0.69, "isotope": "87Sr", "quadrupole_coupling_size_MHz": 23.1, "highest_NQR_line_MHz": 3.7}, "Fe1": {"Vzz_1e21_V_per_m2": 7.02, "asymmetry": 0.17}, "Fe2": {"Vzz_1e21_V_per_m2": 7.32, "asymmetry": 0.9}, "O1": {"Vzz_1e21_V_per_m2": 5.49, "asymmetry": 0.51, "Vzz_axis": "towards a neighbouring Fe", "isotope": "17O", "quadrupole_coupling_size_MHz": 3.4, "highest_NQR_line_MHz": 0.973}, "O2": {"Vzz_1e21_V_per_m2": -3.07, "asymmetry": 0.82, "isotope": "17O", "quadrupole_coupling_size_MHz": 1.9, "highest_NQR_line_MHz": 0.518}, "Se": {"Vzz_1e21_V_per_m2": 8.45, "asymmetry": 0.18}}}, "structure": {"cell": {"a": 7.81, "b": 10.266, "c": 3.947}, "sites": [["Sr", "4g", 0.0914, 0.3493, 0], ["Fe", "2a", 0, 0, 0], ["Fe", "4h", 0.2435, 0.5868, 0.5], ["O", "2d", 0, 0.5, 0.5], ["O", "4g", 0.2329, 0.0824, 0], ["Se", "4h", 0.0988, 0.8348, 0.5]], "relaxed_in": "r²SCAN", "starting_structure": "a calculated one from the Open Quantum Materials Database"}, "ground_state": {"method": "r²SCAN", "program": "dft", "energy_above_hull_meV_per_atom": 101, "magnetic_order": "antiferromagnetic"}, "notes_on_the_results": {"notes": ["By Löwdin's projections, O1's p orbital along the axis of Vzz holds 1.64 electrons, and the two across it 1.73 each on average; O2's p orbital along the axis of Vzz holds 1.75 electrons, and the two across it 1.70 each on average. These counts move charge from anions to cations, so they compare only between sites with like neighbours, and to about 0.03 electron. In our tests an imbalance of under 0.2 electron followed the gradient poorly.", "The gradients are those of the magnetic state, whose order, uneven filling of the orbitals or slight distortion can give a site a gradient or an asymmetry that the structure's symmetry forbids. Where it makes a site's atoms differ, the largest is given. Vzz runs from +7.77 to +8.45 at Se. An NQR line leaves out the hyperfine field of that order, which would split it.", "Where the asymmetry is near 1, Vzz's sign and axis say little.", "The remaining notes are on the crystal's structure and ground state.", "In its magnetic order, a distortion shifts atoms by up to 0.04 Å, which is averaged out in the structure that is given.", "Without a U, the gap in r²SCAN of a compound with moments on an open d shell can be several times too narrow."]}, "run_times": {"this_property": ["r²SCAN single point with electric field gradients (40 atoms, 60 k-points, spin-polarised): 2.4 min on 16 vCPUs (AMD EPYC).", "r²SCAN single point (40 atoms, 60 k-points, spin-polarised): 2.9 min on 16 vCPUs (AMD EPYC).", "Together these used 83 vCPU-minutes."]}}